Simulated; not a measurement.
{"formula": "K2BiMoO4(PO4)", "space_group": "Ibca", "property": "effective masses", "method": {"name": "r²SCAN without spin–orbit coupling or phonons, as the bare bands' conductivity masses, averaged over each edge's carriers at 300 K", "program": "The DFT code and BoltzTraP2 26.3.1"}, "notes": ["A carrier's mass is the harmonic mean over directions.", "The distance to the next band is the least at one k-point, among the states within 0.1 eV of the edge.", "A density-of-states mass gives the effective density of states at 300 K, and can lie under the conductivity mass where a band isn't parabolic.", "Spin–orbit coupling on its heavy atoms can change the masses markedly.", "Values are capped at 50 mₑ. A heavier mass is only rough, and the interpolation's noise can make it far too light.", "Coordinates of k are in the reciprocal axes of the conventional cell.", "The remaining notes are on the crystal's structure and ground state.", "With spin–orbit coupling a gap in r²SCAN is usually too narrow, so it needn't be nearer the real one than the gap without."], "caution": "Some of these results are doubtful; see the notes after them.", "values": {"electron_mass_mₑ": 3.7, "electron_masses_by_direction_mₑ": {"along a": 1.9, "along b": 5.3, "along c": 9.4}, "electron_density_of_states_mass_mₑ": 3.2, "effective_density_of_conduction_states_at_300_K_per_cm3": 1.4e+20, "conduction_bottom_at": "zone-boundary point k = (0, 0, 1)", "distance_to_the_next_conduction_band_eV": 0.0, "hole_mass_mₑ": 2.5, "hole_masses_by_direction_mₑ": {"along a": 0.86, "along b": 22, "along c": "over 50"}, "hole_density_of_states_mass_mₑ": 10, "effective_density_of_valence_states_at_300_K_per_cm3": 8.3e+20, "valence_top_at": "near k = (0.42, 0, 0)", "distance_to_the_next_valence_band_eV": 0.0}, "structure": {"cell": {"a": 7.055, "b": 12.471, "c": 19.731}, "sites": [["K", "16f", 0.0329, 0.08, 0.1553], ["Bi", "8d", 0.25, 0.3292, 0], ["Mo", "8e", 0, 0.25, 0.3317], ["P", "8d", 0.25, 0.0724, 0], ["O", "16f", 0.0582, 0.1384, 0.7818], ["O", "16f", 0.0811, 0.15, 0.0114], ["O", "16f", 0.2032, 0.2188, 0.3825], ["O", "16f", 0.2227, 0.0005, 0.5619]], "relaxed_in": "r²SCAN", "starting_structure": "a calculated one from the Materials Project"}, "ground_state": {"method": "r²SCAN", "program": "dft", "energy_above_hull_meV_per_atom": 0, "magnetic_order": "none"}, "notes_on_the_results": {"notes": ["Holes, whose edge lies at a point near k = (0.42, 0, 0): 0.86 mₑ along a, 22.2 along b and 380 along c, with a harmonic mean of 2.49. Their density-of-states mass, with all bands and valleys, is 10.3 mₑ. At the edge's own wavevector, the next band lies 0.04 eV lower. Among the states within 0.1 eV of the edge, that vertical distance falls to zero.", "The remaining notes are on the crystal's structure and ground state.", "The ground state's band edges weren't searched for again with spin–orbit coupling, so its gap with that may be too wide.", "Without spin–orbit coupling, a wide gap in r²SCAN of an oxide of Bi is typically within about 10% of the measured edge of absorption."], "on_the_method": {"known_error": "We have no test on bands as narrow as its electrons', whose masses depend strongly on the functional, and whose real carriers often hop as small polarons."}}, "run_times": {"this_property": ["r²SCAN single point with band energies, 7 runs (52 atoms, 16 k-points): from 15 s (bands at 1 k-point) to 6.2 min (bands at 320 k-points) on 16 vCPUs, summing to 16 min.", "BoltzTraP2, band interpolation and Boltzmann transport (52 atoms, 11 bands, 596 irreducible k-points): 9 s on 4 vCPUs (Intel Xeon).", "Together these used 4.4 vCPU-hours."]}}